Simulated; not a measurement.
{"material": "amorphous SiO₂/largely crystalline HfO₂ with an oxide layer of 75% Ta and 25% Pr", "family": "dipole layers between amorphous silica and largely crystalline hafnia", "design": {"dopant": "Pr", "codopant": "Ta", "share": 75}, "added_cations_1e14_per_cm2": {"Pr": 1.81, "Ta": 5.44}, "method": "Learned potentials made this structure. NEP89 quenched the two films, and PET-MAD relaxed them, and then, with every mass set to 25 u, melted the middle of the stack at 5000 K, held it at 3200 K for 4.5 ps, cooled it to 1400 K in 9 ps and then to 100 K, and relaxed it. r²SCAN in our DFT code at 500 eV (PAW, Γ point, dipole correction) then relaxed it for up to 12 steps, towards 0.12 eV/Å. Atoms tagged 0 stayed where the potentials put them, and those tagged 2 moved as one body. The undoped stacks' and crystalline oxides' values were calculated beforehand in our DFT code, with the same PAW files. A threshold shift is the vacuum step of a blank, which is the same stack with a layer of HfO₂, less this stack's. The learned potential is poor for open 4f shells, so it melted La in place of Pr, and only the DFT relaxation tells the two apart. There Pr is trivalent, with its 4f electrons held in the core, so their levels are left out of the gap.", "check_against_measurements": "This method missed its check: for six elements, differences between mean shifts were 0.32 V off, where 0.25 was allowed and predicting no change gives 0.44. That supports a large change's direction, and not its size. The other quantities are unchecked. No measured shift was compared for Pr.", "limits": "There is no silicon channel, gate metal or fixed charge, and the layer was put at the interface by hand. The potentials have no explicit long-range electrostatics. PET-MAD's energies favour large dipoles more than r²SCAN's do, so it probably exaggerates differences between layers. The slab's free faces can set its gap. The melt's height is fixed by an assumed volume for each oxide, which the added thickness mostly repeats.", "note": "This is one small glass. Its step scatters from glass to glass by 0.6 to 1.2 V, depending on the layer, so only the mean of many is a prediction. A state's shares are as our DFT code divides it among the atoms, and another division would give other shares.", "caution": "Some of these results are doubtful; see the notes after them.", "zero_of_the_shifts": "The blank only adds HfO₂ to HfO₂, which should shift nothing, yet its vacuum step lies 0.26 ± 0.05 V from that of the stack with no layer, for an unknown cause. So the zero of these shifts is unsure by about that much, and those from the blank were mostly more negative than the measured ones. This layer's mean shift is negative from the blank and positive from the stack with no layer, so the calculation doesn't show which way it moves a threshold.", "threshold_shift_of_all_cells_V": {"mean": -0.26, "standard_error": 0.074, "cells": 127, "mean_from_the_stack_with_no_layer": 0.009}, "r2SCAN": {"vacuum_step_hafnia_less_silica_eV": -2.923, "slab_gap_eV": 3.474, "highest_filled_state_shares": {"Si": 0.04, "O": 0.96, "Hf": 0.0, "Ta": 0.0, "Pr": 0.0}, "lowest_empty_state_shares": {"Si": 0.0, "O": 0.39, "Hf": 0.55, "Ta": 0.06, "Pr": 0.0}, "threshold_shift_V": 1.519, "largest_force_left_eV_per_angstrom": 0.054, "dopants": {"Pr": {"effective_coordination_number": 5.15, "oxygen_bond_angstrom": 2.407, "share_of_its_oxygens_on_Si": 0.38, "share_of_its_oxygens_on_Hf": 0.15}, "Ta": {"effective_coordination_number": 4.51, "oxygen_bond_angstrom": 1.922, "share_of_its_oxygens_on_Si": 0.04, "share_of_its_oxygens_on_Hf": 0.62}}, "Si_O_Si_bridges": 47, "oxygens_on_one_Si": 3, "O_O_bonds": 0}, "structure_from_the_learned_potentials": {"cell_angstrom": [10.5, 10.5, 30.0], "elements": "Si O Si O O Si Si O Si O O O O Si O Si O O O O Si O Si O O Si Si Si O O O O Si O O Si O O O Si O O O Si O Si O O O O O O O Si Si O O O O O O O Si Si Si O Si O O Si O O O Hf O O O Hf Hf O Hf O O O O O O O O O O Hf O O O Hf O O O Hf O O O O O Hf O O O Hf O Hf O Hf Hf O Hf O O O O O Hf Hf O Hf Hf O O O Hf O Hf Hf O O Hf O O O Hf O Hf Hf O Ta O Pr O Ta O O Ta O O O O O O O O Pr Ta O O Ta O O Ta O", "tags": "00001100011011111111101000011110101011010100110101001100111000000000110012211121221212212221111111212211222122122122121112221111221221122122211111111111111111111111111111", "positions_angstrom": [[4.75, 7.036, 8.807], [2.42, 5.132, 6.061], [0.911, 1.338, 6.326], [9.968, 1.146, 5.557], [8.326, 0.862, 12.204], [7.319, 5.64, 9.474], [4.015, 5.354, 6.439], [6.361, 6.863, 9.017], [9.177, 10.267, 5.99], [10.111, 8.187, 9.834], [5.623, 0.724, 12.023], [8.077, 5.046, 8.16], [1.923, 3.845, 12.717], [4.229, 0.696, 11.178], [6.259, 4.567, 10.155], [9.577, 8.371, 11.332], [2.974, 4.406, 10.393], [9.849, 7.082, 12.35], [4.537, 0.777, 9.578], [2.133, 8.725, 9.604], [1.582, 4.644, 9.603], [4.184, 5.686, 8.048], [3.049, 8.361, 10.906], [8.884, 2.545, 8.272], [4.571, 6.675, 5.651], [6.017, 2.934, 6.414], [1.333, 4.062, 6.655], [6.98, 1.457, 11.566], [2.27, 7.584, 12.049], [6.939, 5.526, 12.597], [3.527, 9.797, 11.496], [9.097, 10.41, 7.63], [0.387, 3.531, 12.184], [2.568, 8.235, 5.67], [3.372, 2.003, 11.577], [8.727, 3.839, 7.299], [10.302, 9.681, 12.051], [7.024, 1.334, 9.938], [7.56, 3.459, 6.209], [8.112, 6.746, 12.223], [10.188, 4.301, 6.662], [6.947, 2.994, 12.133], [1.618, 2.688, 5.82], [0.97, 7.788, 9.023], [1.282, 6.207, 9.249], [9.842, 0.712, 11.646], [4.386, 8.223, 7.747], [0.289, 1.872, 12.182], [6.209, 0.022, 7.666], [9.792, 0.726, 10.039], [0.701, 8.116, 7.488], [10.209, 9.089, 5.47], [0.421, 4.019, 10.583], [3.229, 3.614, 11.783], [6.171, 10.5, 6.036], [0.667, 1.459, 7.926], [8.332, 6.022, 10.66], [4.641, 4.218, 12.326], [4.217, 7.411, 10.279], [5.818, 1.536, 5.575], [7.659, 10.104, 5.46], [1.819, 3.884, 8.176], [4.148, 8.184, 6.124], [5.887, 1.155, 8.776], [1.2, 8.951, 6.184], [4.926, 4.071, 6.022], [9.696, 1.158, 8.516], [5.078, 9.391, 5.535], [9.71, 4.098, 13.089], [6.145, 4.364, 11.746], [1.77, 10.483, 6.196], [5.759, 2.565, 7.985], [4.127, 7.692, 20.611], [4.312, 2.473, 24.116], [0.311, 9.477, 22.527], [6.668, 4.221, 20.809], [1.484, 2.308, 18.988], [5.338, 9.415, 20.435], [6.978, 7.723, 23.013], [1.578, 6.003, 15.197], [4.314, 5.972, 24.114], [3.168, 0.724, 24.537], [9.398, 0.678, 20.478], [5.611, 7.722, 24.485], [9.539, 4.838, 16.112], [0.314, 5.975, 22.527], [5.562, 9.476, 22.529], [3.888, 9.506, 18.895], [0.359, 4.223, 24.482], [8.088, 2.473, 22.724], [8.09, 5.974, 22.722], [5.278, 5.514, 17.164], [6.667, 7.676, 20.836], [7.654, 7.65, 16.953], [7.275, 1.027, 17.054], [5.139, 5.953, 20.484], [1.304, 9.634, 18.981], [1.399, 0.692, 20.965], [8.418, 4.223, 24.535], [0.0, 6.007, 20.3], [5.559, 2.474, 22.528], [3.17, 7.724, 24.536], [2.351, 8.52, 17.064], [1.446, 7.722, 20.823], [0.308, 2.472, 22.524], [9.563, 2.472, 24.112], [3.167, 4.224, 24.54], [6.717, 9.46, 18.96], [5.609, 4.222, 24.485], [9.566, 9.472, 24.115], [6.707, 0.714, 20.845], [9.563, 5.972, 24.112], [0.362, 0.724, 24.484], [7.862, 4.173, 19.101], [1.727, 4.224, 23.011], [2.84, 9.474, 22.725], [2.716, 0.637, 19.45], [5.562, 5.973, 22.528], [6.138, 2.635, 15.155], [9.335, 7.766, 20.546], [1.503, 4.417, 20.477], [8.42, 0.725, 24.54], [4.314, 9.474, 24.114], [6.977, 0.723, 23.014], [6.071, 5.798, 15.313], [10.447, 9.463, 20.487], [7.863, 7.706, 19.033], [4.188, 3.866, 17.282], [2.837, 2.474, 22.726], [2.841, 5.972, 22.725], [5.252, 2.383, 20.505], [5.61, 0.725, 24.486], [1.726, 0.723, 23.01], [2.673, 7.763, 19.086], [6.464, 2.349, 18.936], [8.089, 9.474, 22.731], [1.728, 7.723, 23.011], [4.151, 0.636, 20.87], [8.42, 7.721, 24.539], [0.361, 7.725, 24.483], [6.976, 4.223, 23.011], [3.887, 2.185, 18.923], [7.858, 0.729, 19.008], [10.475, 2.508, 20.348], [0.87, 6.805, 18.508], [0.493, 5.795, 16.632], [6.853, 4.114, 17.244], [1.21, 7.938, 13.929], [7.953, 8.31, 11.561], [4.115, 9.297, 16.139], [4.857, 7.539, 16.726], [0.414, 10.377, 16.036], [5.791, 2.133, 16.838], [9.448, 4.242, 20.645], [3.623, 5.927, 18.768], [6.331, 6.08, 18.854], [8.942, 5.9, 18.847], [5.782, 9.18, 15.067], [3.104, 9.243, 14.67], [7.908, 7.226, 13.937], [1.536, 4.482, 17.604], [7.937, 4.149, 14.599], [6.738, 7.592, 15.37], [4.493, 0.648, 16.62], [9.032, 2.521, 18.845], [0.394, 9.093, 17.207], [9.303, 9.387, 18.5], [4.126, 4.14, 20.446], [2.799, 3.884, 18.85], [10.299, 7.64, 16.173]]}, "structure_after_r2SCAN": {"cell_angstrom": [10.5, 10.5, 30.0], "elements": "Si O Si O O Si Si O Si O O O O Si O Si O O O O Si O Si O O Si Si Si O O O O Si O O Si O O O Si O O O Si O Si O O O O O O O Si Si O O O O O O O Si Si Si O Si O O Si O O O Hf O O O Hf Hf O Hf O O O O O O O O O O Hf O O O Hf O O O Hf O O O O O Hf O O O Hf O Hf O Hf Hf O Hf O O O O O Hf Hf O Hf Hf O O O Hf O Hf Hf O O Hf O O O Hf O Hf Hf O Ta O Pr O Ta O O Ta O O O O O O O O Pr Ta O O Ta O O Ta O", "tags": "00001100011011111111101000011110101011010100110101001100111000000000110012211121221212212221111111212211222122122122121112221111221221122122211111111111111111111111111111", "positions_angstrom": [[4.75, 7.036, 8.807], [2.42, 5.132, 6.061], [0.911, 1.338, 6.326], [9.968, 1.146, 5.557], [8.332, 0.847, 12.225], [7.31, 5.624, 9.459], [4.015, 5.354, 6.439], [6.361, 6.863, 9.017], [9.177, 10.267, 5.99], [10.103, 8.173, 9.828], [5.63, 0.673, 12.018], [8.077, 5.046, 8.16], [1.928, 3.81, 12.677], [4.233, 0.67, 11.171], [6.244, 4.553, 10.142], [9.611, 8.32, 11.342], [3.002, 4.415, 10.383], [9.966, 6.99, 12.279], [4.544, 0.761, 9.579], [2.125, 8.736, 9.603], [1.613, 4.651, 9.584], [4.184, 5.686, 8.048], [3.048, 8.36, 10.892], [8.884, 2.545, 8.272], [4.571, 6.675, 5.651], [6.017, 2.934, 6.414], [1.333, 4.062, 6.655], [6.98, 1.408, 11.556], [2.277, 7.528, 11.996], [6.974, 5.456, 12.574], [3.509, 9.788, 11.507], [9.097, 10.41, 7.63], [0.414, 3.489, 12.104], [2.568, 8.235, 5.67], [3.401, 1.994, 11.566], [8.727, 3.839, 7.299], [10.292, 9.647, 12.048], [7.033, 1.317, 9.936], [7.56, 3.459, 6.209], [8.228, 6.586, 12.196], [10.188, 4.301, 6.662], [6.936, 2.952, 12.121], [1.618, 2.688, 5.82], [0.97, 7.788, 9.023], [1.3, 6.212, 9.257], [9.844, 0.673, 11.638], [4.386, 8.223, 7.747], [0.294, 1.835, 12.183], [6.209, 0.022, 7.666], [9.779, 0.719, 10.041], [0.701, 8.116, 7.488], [10.209, 9.089, 5.47], [0.454, 3.971, 10.524], [3.247, 3.599, 11.755], [6.171, 10.5, 6.036], [0.667, 1.459, 7.926], [8.374, 5.932, 10.629], [4.648, 4.206, 12.327], [4.229, 7.424, 10.276], [5.818, 1.536, 5.575], [7.659, 10.104, 5.46], [1.819, 3.884, 8.176], [4.148, 8.184, 6.124], [5.887, 1.155, 8.776], [1.2, 8.951, 6.184], [4.926, 4.071, 6.022], [9.696, 1.158, 8.516], [5.078, 9.391, 5.535], [9.717, 4.112, 12.946], [6.144, 4.335, 11.726], [1.77, 10.483, 6.196], [5.759, 2.565, 7.985], [4.336, 7.109, 20.457], [4.524, 1.882, 23.966], [0.523, 8.885, 22.378], [6.89, 3.64, 20.666], [1.685, 1.714, 18.825], [5.531, 8.827, 20.285], [7.19, 7.132, 22.864], [1.727, 5.528, 15.017], [4.526, 5.38, 23.965], [3.38, 0.132, 24.388], [9.604, 0.104, 20.343], [5.822, 7.13, 24.336], [9.781, 4.16, 15.971], [0.526, 5.384, 22.378], [5.774, 8.884, 22.38], [4.09, 8.908, 18.715], [0.571, 3.631, 24.333], [8.3, 1.882, 22.575], [8.302, 5.382, 22.573], [5.494, 4.956, 17.02], [6.873, 7.081, 20.707], [7.827, 7.16, 16.878], [7.46, 0.445, 16.927], [5.351, 5.368, 20.338], [1.493, 9.061, 18.827], [1.62, 0.099, 20.813], [8.63, 3.632, 24.386], [0.199, 5.426, 20.158], [5.771, 1.883, 22.379], [3.382, 7.133, 24.387], [2.496, 7.898, 16.944], [1.665, 7.144, 20.681], [0.52, 1.881, 22.375], [9.775, 1.881, 23.962], [3.379, 3.632, 24.391], [6.923, 8.881, 18.85], [5.821, 3.631, 24.335], [9.778, 8.881, 23.966], [6.912, 0.149, 20.703], [9.775, 5.381, 23.963], [0.574, 0.133, 24.335], [8.078, 3.583, 18.939], [1.938, 3.632, 22.862], [3.052, 8.883, 22.576], [2.93, 0.047, 19.285], [5.774, 5.381, 22.378], [6.345, 2.089, 15.005], [9.556, 7.189, 20.416], [1.721, 3.824, 20.317], [8.632, 0.134, 24.39], [4.526, 8.882, 23.965], [7.188, 0.132, 22.864], [6.32, 5.305, 15.21], [10.658, 8.896, 20.34], [8.071, 7.121, 18.922], [4.466, 3.262, 17.16], [3.049, 1.883, 22.577], [3.053, 5.381, 22.576], [5.464, 1.804, 20.36], [5.822, 0.134, 24.337], [1.938, 0.131, 22.861], [2.871, 7.149, 18.936], [6.671, 1.796, 18.792], [8.3, 8.882, 22.582], [1.94, 7.132, 22.862], [4.356, 0.035, 20.708], [8.631, 7.129, 24.39], [0.573, 7.133, 24.334], [7.188, 3.632, 22.862], [4.085, 1.616, 18.814], [8.056, 0.151, 18.856], [10.687, 1.916, 20.184], [1.104, 6.144, 18.397], [0.712, 5.161, 16.457], [7.084, 3.555, 17.086], [1.241, 7.562, 13.903], [8.004, 8.181, 11.639], [4.268, 8.794, 16.05], [5.031, 6.988, 16.578], [0.551, 9.586, 15.734], [5.993, 1.596, 16.679], [9.666, 3.647, 20.49], [3.851, 5.332, 18.626], [6.54, 5.507, 18.713], [9.143, 5.323, 18.717], [5.931, 8.746, 15.025], [3.226, 8.786, 14.622], [8.142, 6.931, 13.949], [1.841, 3.878, 17.388], [8.036, 3.755, 14.448], [6.889, 7.156, 15.316], [4.634, 0.148, 16.549], [9.249, 1.933, 18.688], [0.557, 8.466, 17.078], [9.501, 8.823, 18.382], [4.344, 3.564, 20.321], [3.014, 3.296, 18.71], [10.407, 6.972, 16.18]]}, "notes_on_the_results": {"known_limit": "Where our DFT code holds a lanthanide's 4f shell in the core, it uses pslibrary's PAW files with an added f projector. That projector was set by agreement with VASP, so a repeat in VASP isn't wholly independent. "}, "run_times": ["melt and quench of 2 cells with the learned potential PET-MAD, 64 runs (170 atoms): 3,091 to 5,997 s each on 4 vCPUs (AMD EPYC, Intel Xeon).", "r²SCAN relaxation in our DFT code, 128 runs (170 atoms): 136 to 836 s each on 16 vCPUs (AMD EPYC, Intel Xeon).", "HSE06 single point in our DFT code, 4 runs (170 atoms): 491 to 578 s each on 16 vCPUs (AMD EPYC)."]}